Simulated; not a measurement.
{"formula": "Na2NiGaO4", "space_group": "P2/m", "property": "relaxed structure and formation energy", "method": {"name": "r²SCAN+U (U = 2.4 eV on Ni)", "program": "dft", "known_error": "On oxides and halides with a U in our tests, it missed measured formation enthalpies by 0.03 eV per atom and volumes by 1% on average. Its competing phases and elements may have used any of our builds. Put on one zero, their energies agreed within 0.13 meV per atom in nine of ten, but about one magnetic run in fifty ended in another state."}, "notes": ["A learned potential took the relaxation's first steps, and DFT finished it. No distortion of lower symmetry was looked for, except any that an order of spins or orbitals brings, so the crystal may be unstable against one.", "The hull is built from a list of measured and predicted phases of these elements, in the same method. Most of those were relaxed by a learned potential and then loosely by DFT, which in a few left the potential's cell as it was.", "The energies of the metals with a U, and of O₂, F₂ and Cl₂, each have a shift that is fitted to measured formation enthalpies.", "A label such as Na1 counts that element's sites, in the structure's order.", "The formation energy is relative to bcc Na, Ni's fitted energy, α-Ga and O₂'s fitted energy.", "Our list of phases has no other structure of this formula, so none was compared.", "In our tests on oxides, the gap in r²SCAN with a U missed measured ones by 0.5 eV on average, and was about as often too wide as too narrow.", "r²SCAN+U can choose the wrong magnetic order, or give one to a crystal that really has none."], "caution": "Some of these results are doubtful; see the notes after them.", "structure": {"cell": {"a": 5.266, "b": 2.893, "c": 5.61, "beta": 109.85}, "sites": [["Na", "1a", 0, 0, 0], ["Na", "1e", 0.5, 0.5, 0], ["Ni", "1f", 0, 0.5, 0.5], ["Ga", "1g", 0.5, 0, 0.5], ["O", "2m", 0.2198, 0, 0.6885], ["O", "2n", 0.2801, 0.5, 0.2928]], "relaxed_in": "r²SCAN+U (U = 2.4 eV on Ni)", "before_relaxation": {"source": "a calculated one from the Alexandria database", "space_group": "P2/m", "cell": {"a": 5.341, "b": 2.939, "c": 5.694, "beta": 109.89}, "sites": [["Na", "1a", 0, 0, 0], ["Na", "1e", 0.5, 0.5, 0], ["Ni", "1f", 0, 0.5, 0.5], ["Ga", "1g", 0.5, 0, 0.5], ["O", "2m", 0.2189, 0, 0.6884], ["O", "2n", 0.2803, 0.5, 0.2929]]}}, "values": {"formation_energy_eV_per_atom": -1.725, "energy_above_hull_meV_per_atom": 21, "band_gap_eV": 0.38, "gap_is_direct": false, "least_direct_gap_eV": 0.62, "density_g_per_cm3": 4.92, "volume_Å3_per_atom": 10.05, "magnetic_order": "ferromagnetic", "kind_of_order_is_decided_in_this_method": false, "net_moment_μB_per_formula_unit": 1.0, "dimensions_of_bonding": 3, "is_polar": false, "nearest_neighbours_Å": {"Ni–O": 1.93, "Ga–O": 1.97, "Na–O": 2.31}, "neighbours": {"Na1": "6 O (4 at 2.31 and 2 at 2.40 Å) [NaO₆ octahedron, angles 78 to 102°]", "Na2": "6 O (2 at 2.31 and 4 at 2.36 Å) [NaO₆ octahedron, angles 76 to 104°]", "Ni": "6 O (4 at 1.93 and 2 at 2.17 Å) [NiO₆ octahedron, uneven bonds, angles 83 to 97°]", "Ga": "6 O (4 at 1.97 and 2 at 2.09 Å) [GaO₆ octahedron, angles 85 to 95°]", "O1": "2 Ni at 1.93 Å, 1 Ga at 2.09 Å and 3 Na (2 at 2.36 and 1 at 2.40 Å)", "O2": "2 Ga at 1.97 Å (95° apart), 1 Ni at 2.17 Å and 3 Na at 2.31 Å"}, "shortest_distances_of_other_pairs_Å": {"Na–Na": 2.89, "Ni–Ni": 2.89, "Ga–Ga": 2.89, "Ni–Ga": 3.0, "Na–Ni": 3.13, "Na–Ga": 3.13}, "lowest_mixture_of_other_formulas": [{"formula": "NaGaO2", "space_group": "Pna2_1", "share_of_atoms": 0.5, "formation_energy_eV_per_atom": -2.134, "structure_is_from": "the Materials Project"}, {"formula": "NaNiO2", "space_group": "C2/m", "share_of_atoms": 0.5, "formation_energy_eV_per_atom": -1.359, "structure_is_from": "the Materials Project"}], "energy_above_that_mixture_meV_per_atom": 21}, "notes_on_the_results": {"notes": ["Through its 6 O, Na1 shares edges with 6 Na, 4 Ni and 2 Ga, and corners with 6 Ga. Through its 6 O, Na2 shares edges with 6 Na, 2 Ni and 4 Ga, and corners with 6 Ni. Through its 6 O, Ni shares edges with 6 Na, 2 Ni and 4 Ga, and corners with 6 Na. Through its 6 O, Ga shares edges with 6 Na, 4 Ni and 2 Ga, and corners with 6 Na.", "The magnetic order is undecided, since the lowest states are too close to rank with confidence.", "The gap depends on the order: in r²SCAN+U and on the same k-points, another state, with opposed spins and no net moment, has a gap that is 0.09 eV wider.", "Occupations of the d shells' natural orbitals, out of 1 for each spin, with U = 2.4 eV on Ni: Ni, majority 1.00 × 3, 0.99, 0.62 and minority 1.00 × 3, 0.33, 0.24.", "The electrons with a U may settle in several states, and this is the lowest that a search found in this cell.", "The band gap is indirect, from Γ to a point near k = (0.5, 0.27, 0). Both edges of the gap belong to the majority spin. The least direct gap within one spin lies at a point near k = (0.5, 0.32, 0). Here k is in the reciprocal axes of the conventional cell."]}, "run_times": {"relaxation_and_ground_state": ["The learned potential PET-OMat, first guess at the structure, which DFT may not use (8 atoms): 8 s on 4 vCPUs (AMD EPYC).", "r²SCAN+U single point, 17 runs: from 8 s (8 atoms, 144 k-points, light settings) to 18 s (16 atoms, 72 k-points, spin-polarised, light settings) on 4 vCPUs (Intel Xeon), summing to 3.8 min.", "r²SCAN+U single point, 6 runs (spin-polarised): from 9 s (8 atoms, 480 k-points) to 30 s (16 atoms, 252 k-points) on 16 vCPUs (Intel Xeon), summing to 1.7 min.", "r²SCAN+U search for the lowest filling of the orbitals, 3 runs (8 atoms, 45 k-points, spin-polarised, light settings): 10 to 35 s each on 4 vCPUs (Intel Xeon), summing to 56 s.", "r²SCAN+U relaxation (8 atoms, 240 k-points, spin-polarised, 7 steps): 15 s on 16 vCPUs (Intel Xeon).", "r²SCAN+U single point with band energies, 3 runs (8 atoms, 504 k-points, spin-polarised): from 9 s (bands at 21 k-points) to 29 s (bands at 422 k-points) on 16 vCPUs (Intel Xeon), summing to 52 s.", "Together these used 65 vCPU-minutes."]}}